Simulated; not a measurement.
{"formula": "Mg4Ta2O9", "space_group": "P-3c1", "property": "electric field gradients and quadrupole couplings", "method": {"name": "r²SCAN", "program": "dft", "known_error": "In our tests on 74 crystals, 83 quadrupole couplings of various elements lay typically 10% from the measured ones, and within 25% four times in five, though small ones can be far off."}, "notes": ["The gradients are for atoms at rest. Vzz is the tensor's principal value of largest size. A coupling is the size of eQVzz/h, for the isotope's tabulated quadrupole moment Q (Stone, IAEA, INDC(NDS)-0833, 2021). A site's number counts its element's sites in the structure's order.", "Spin–orbit coupling is left out, which can move the gradients at and beside Ta. In our tests it moved some heavy elements' by next to nothing, and Bi's in Bi₂Se₃ by over half.", "The remaining notes are on the crystal's structure and ground state.", "In a wide-gap oxide of Ti, V, Nb, Ta, Mo or W, the gap in r²SCAN is typically 0 to 15% below the measured edge of absorption, by our tests."], "structure": {"cell": {"a": 5.155, "c": 14.029}, "sites": [["Mg", "4d", "1/3", "2/3", 0.0162], ["Mg", "4d", "1/3", "2/3", 0.3094], ["Ta", "4c", 0, 0, 0.1427], ["O", "6f", 0.2885, 0, 0.25], ["O", "12g", 0.0287, 0.3467, 0.9153]], "relaxed_in": "r²SCAN", "starting_structure": "a measured one from the Crystallography Open Database"}, "values": {"sites": {"Mg1": {"Vzz_1e21_V_per_m2": 0.27, "asymmetry": 0.0, "Vzz_axis": "along c", "isotope": "25Mg", "quadrupole_coupling_size_MHz": 1.28, "highest_NQR_line_MHz": 0.385}, "Mg2": {"Vzz_1e21_V_per_m2": 0.72, "asymmetry": 0.0, "Vzz_axis": "along c", "isotope": "25Mg", "quadrupole_coupling_size_MHz": 3.48, "highest_NQR_line_MHz": 1.04}, "Ta": {"Vzz_1e21_V_per_m2": 16.0, "asymmetry": 0.0, "isotope": "181Ta", "quadrupole_coupling_size_MHz": 1225, "highest_NQR_line_MHz": 263}, "O1": {"Vzz_1e21_V_per_m2": -3.2, "asymmetry": 0.3, "isotope": "17O", "quadrupole_coupling_size_MHz": 1.98, "highest_NQR_line_MHz": 0.583}, "O2": {"Vzz_1e21_V_per_m2": -1.67, "asymmetry": 0.78, "isotope": "17O", "quadrupole_coupling_size_MHz": 1.03, "highest_NQR_line_MHz": 0.284}}}, "ground_state": {"method": "r²SCAN", "program": "dft", "energy_above_hull_meV_per_atom": 0, "magnetic_order": "none"}, "run_times": {"this_property": ["r²SCAN single point with electric field gradients (30 atoms, 144 k-points): 10 s on 16 vCPUs (AMD EPYC)."]}}